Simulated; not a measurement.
{"formula": "GaAl7N8", "space_group": "Cm", "property": "a dopant's or impurity's charge states, levels and formation energy", "of": {"defect": "Mo on Ga's site"}, "series": ["Guests on Ga's site in GaAl7N8 (Cm)", "Mo on Ga's site in different crystals"], "results": {"r²SCAN": {"method": {"name": "r²SCAN supercell at one k-point, searched from several starting structures in PBEsol, corrected for its size, and set against HSE06's band edges, with the energies of the states that are stable or nearly so from a larger supercell of 128 atoms", "program": "VASP 6.6.1 for the supercells and the alignment of the band edges, and our DFT code for the host's permittivities, gap in HSE06 and competing phases, with our own scripts for the search, the relaxations and the size correction", "known_error": "As it's run here, against 33 measured levels of 4d and 5d metals on a site (21 in Si or Ge), this method was 0.18 eV off on average, or 14% of the gap (35% at worst), and mostly too high, where guessing mid-gap is 26% off. Any that it didn't find in the gap (5) count as at its edge. That passed our mark. The tests of the method as it's run here weren't blind: the calculation, and our rules for which values count, were refined after results on those cases had been seen, though nothing was fitted to them. Formation energies were checked only for 8 interstitial 3d metals in Si, and were 0.43 eV (16%) from measured ones on average, and mostly too low.", "formation_energies": "They are VASP's, all lowered by 0.01 eV, which is our DFT code's difference from it on single points at a charge of +1, each with its own elements. That is because VASP's PAW files here are lighter."}, "values": {"host_band_gap_in_HSE06_eV": 5.23, "stable_charges": [3, 2, 1, 0, -1, -2], "transition_levels": [{"charges": "+3/+2", "above_valence_band_eV": 1.18, "below_conduction_band_eV": 4.05}, {"charges": "+2/+1", "above_valence_band_eV": 1.74, "below_conduction_band_eV": 3.49}, {"charges": "+1/0", "above_valence_band_eV": 3.91, "below_conduction_band_eV": 1.32}, {"charges": "0/-1", "above_valence_band_eV": 4.31, "below_conduction_band_eV": 0.92}, {"charges": "-1/-2", "above_valence_band_eV": 5.1, "below_conduction_band_eV": 0.12}], "formation_energy_with_fermi_level_at_valence_band_top_eV": {"+3": -3.06, "+2": -1.88, "+1": -0.14, "0": 3.76, "-1": 8.08, "-2": 13.18, "-3": 19.28}, "formation_energy_with_fermi_level_in_mid_gap_eV": 2.47, "growth_for_these_energies": {"favours_the_defect": "most", "chemical_potentials_from_elements_at_0_K_eV": {"Mo": -0.16, "Ga": -0.27}, "in_equilibrium_with": ["N₂ gas at 1000 K and 1 bar", "solid Mo₃Ga from the Materials Project", "solid GaN from the Materials Project"]}, "unpaired_electrons": {"+3": 0, "+2": 1, "+1": 2, "0": null, "-1": 4, "-2": 5}}, "bader_charges": {"method": "Bader's partition of r²SCAN's density in our DFT code, on VASP's structures and spins, in units of e. They are usually much smaller than formal charges.", "by_the_cell's_charge": {"+3": {"guest": 2.33, "atom_that_it_replaces": 1.65, "nearest_neighbours": [{"element": "N", "count": 4, "mean_charge": -1.91, "in_the_perfect_crystal": -2.29}]}, "+2": {"guest": 2.09, "atom_that_it_replaces": 1.65, "nearest_neighbours": [{"element": "N", "count": 4, "mean_charge": -2.03, "in_the_perfect_crystal": -2.29}]}, "+1": {"guest": 1.83, "atom_that_it_replaces": 1.65, "nearest_neighbours": [{"element": "N", "count": 4, "mean_charge": -2.15, "in_the_perfect_crystal": -2.29}]}, "0": {"guest": 1.53, "atom_that_it_replaces": 1.65, "nearest_neighbours": [{"element": "N", "count": 4, "mean_charge": -2.26, "in_the_perfect_crystal": -2.29}]}, "−1": {"guest": 1.11, "atom_that_it_replaces": 1.65, "nearest_neighbours": [{"element": "N", "count": 4, "mean_charge": -2.33, "in_the_perfect_crystal": -2.29}]}, "−2": {"guest": 0.69, "atom_that_it_replaces": 1.65, "nearest_neighbours": [{"element": "N", "count": 4, "mean_charge": -2.4, "in_the_perfect_crystal": -2.29}]}}}, "second_code": {"method": "Our DFT code repeated the stable states in r²SCAN as single points on VASP's structures and spins, with its own PAW files and its own energies of the elements. It then searched each for a lower electronic state, with the spin free and the atoms held. The structures, the band edges, any change in a larger supercell and any hydrogen-like estimate are taken from the first calculation, so those aren't checked.", "levels_above_valence_band": {"(+3/+2)": {"VASP_eV": 1.18, "dft_eV": 1.19, "difference_as_percent_of_the_gap": 0.1}, "(+2/+1)": {"VASP_eV": 1.74, "dft_eV": 1.74, "difference_as_percent_of_the_gap": 0.0}, "(+1/0)": {"VASP_eV": 3.91, "dft_eV": 3.9, "difference_as_percent_of_the_gap": -0.1}, "(0/−1)": {"VASP_eV": 4.31, "dft_eV": 4.31, "difference_as_percent_of_the_gap": 0.0}, "(−1/−2)": {"VASP_eV": 5.1, "dft_eV": 5.1, "difference_as_percent_of_the_gap": 0.0}}, "formation_energy_from_the_elements_in_mid_gap": {"VASP_eV": 2.59, "dft_eV": 2.58, "difference_as_percent": -0.5}, "search_by_charge": {"+3": "It found no state more than 0.05 eV lower.", "+2": "It found no state more than 0.05 eV lower.", "+1": "It found no state more than 0.05 eV lower.", "0": "It found no state more than 0.05 eV lower.", "−1": "It found no state more than 0.05 eV lower.", "−2": "It found no state more than 0.05 eV lower."}}, "g0w0": {"method": "Our DFT code ran G₀W₀ from r²SCAN, without spin–orbit coupling, on the host's own cell, with a k-mesh of 3×3×3, and on the defect's closed shells, with the supercell's 64 sites and one k-point. A closed shell's quasiparticle gives the level with the atoms held, and our own code corrects that for the cell's size, taking its charge as a point. VASP's energy of the relaxation that follows is added where an electron leaves, and subtracted where one arrives. A level that takes several electrons at once is the mean of its steps. These levels weren't converged in the cell's size or checked against measurements, and a d or f level can depend strongly on the functional from which G₀W₀ starts.", "host's_gap_eV": 5.96, "levels": {"(+3/+2)": {"r²SCAN's_level_as_percent_of_HSE06's_gap": 23, "G₀W₀'s_level_above_its_valence_band_eV": 1.27, "as_percent_of_its_gap": 21, "steps": [{"from_charge": 3, "to_charge": 2, "G₀W₀'s_level_with_the_atoms_held_eV": 1.83, "r²SCAN's_relaxation_energy_eV": 0.64, "change_in_a_larger_supercell_eV": 0.09}]}}}}, "HSE06": {"method": {"name": "HSE06 supercell at one k-point, with the atoms relaxed from where r²SCAN left them after a search in PBEsol, and corrected for its size, with r²SCAN's changes of energy in a larger supercell of 128 atoms", "program": "Our DFT code, after the semilocal runs in VASP 6.6.1, with our own scripts for the search, the relaxations and the size correction", "known_error": "As it's run here, against 33 measured levels of 4d and 5d metals on a site (21 in Si or Ge), this method was 0.12 eV off on average, or 10% of the gap (32% at worst), and mostly too high, where guessing mid-gap is 26% off. Any that it didn't find in the gap (6) count as at its edge. That passed our mark. The tests of the method as it's run here weren't blind: the calculation, and our rules for which values count, were refined after results on those cases had been seen, though nothing was fitted to them."}, "values": {"host_band_gap_eV": 5.23, "stable_charges": [3, 2, 1, 0, -1, -2], "transition_levels": [{"charges": "+3/+2", "above_valence_band_eV": 0.96, "below_conduction_band_eV": 4.27}, {"charges": "+2/+1", "above_valence_band_eV": 1.56, "below_conduction_band_eV": 3.67}, {"charges": "+1/0", "above_valence_band_eV": 3.74, "below_conduction_band_eV": 1.49}, {"charges": "0/-1", "above_valence_band_eV": 4.19, "below_conduction_band_eV": 1.03}, {"charges": "-1/-2", "above_valence_band_eV": 5.04, "below_conduction_band_eV": 0.19}], "capture_of_a_carrier": {"charge_before": 2, "captures": "electron", "zero_phonon_line_eV": 3.67, "relaxation_energy_eV": 0.76, "mean_phonon_energy_meV": 96, "huang_rhys_factor": 7.9, "classical_barrier_to_nonradiative_capture_eV": 2.79, "emission_peak_if_radiative_eV": 2.91, "emission_width_at_300_K_eV": 0.65}}}, "DD-RSH-CAM": {"method": {"name": "DD-RSH-CAM supercell at one k-point, with the atoms relaxed from where r²SCAN left them after a search in PBEsol, and corrected for its size, with r²SCAN's changes of energy in a larger supercell of 128 atoms", "program": "Our DFT code, after the semilocal runs in VASP 6.6.1, with our own scripts for the search, the relaxations and the size correction", "known_error": "As it's run here, against 31 measured levels of 4d and 5d metals on a site (21 in Si or Ge), this method was 0.17 eV off on average, or 13% of the gap (32% at worst), and mostly too high, where guessing mid-gap is 25% off. Any that it didn't find in the gap (6) count as at its edge. That passed our mark. It gave no value for 2 more. The tests of the method as it's run here weren't blind: the calculation, and our rules for which values count, were refined after results on those cases had been seen, though nothing was fitted to them."}, "values": {"host_band_gap_eV": 5.99, "stable_charges": [3, 2, 1, 0, -1, -2], "transition_levels": [{"charges": "+3/+2", "above_valence_band_eV": 1.36, "below_conduction_band_eV": 4.62}, {"charges": "+2/+1", "above_valence_band_eV": 1.93, "below_conduction_band_eV": 4.06}, {"charges": "+1/0", "above_valence_band_eV": 4.25, "below_conduction_band_eV": 1.74}, {"charges": "0/-1", "above_valence_band_eV": 4.74, "below_conduction_band_eV": 1.24}, {"charges": "-1/-2", "above_valence_band_eV": 5.61, "below_conduction_band_eV": 0.37}], "capture_of_a_carrier": {"charge_before": 2, "captures": "electron", "zero_phonon_line_eV": 4.06, "relaxation_energy_eV": 0.8, "mean_phonon_energy_meV": 98, "huang_rhys_factor": 8.2, "classical_barrier_to_nonradiative_capture_eV": 3.3, "emission_peak_if_radiative_eV": 3.26, "emission_width_at_300_K_eV": 0.68}}}}, "formation_energy_from_the_elements_in_mid_gap": {"about": "The guest comes from its element at 0 K, and any atom that it replaces returns to its own, so no compound limits their chemical potentials. The Fermi level is in the middle of HSE06's gap, and each method has its own lowest charge there. The elements have r²SCAN's structures and magnetic orders in each method, but for weak moments and moves worth under 0.05 eV, and any change that r²SCAN found in a larger supercell is added in each. Unless it's noted otherwise, the r²SCAN and rev-vdW-DF2 values are VASP's, shifted by our DFT code's difference from it on single points in r²SCAN. The HSE06 value comes from the same code and supercells as its levels, with no dispersion forces. The rev-vdW-DF2 value comes from single points in VASP on r²SCAN's structures and spins, at each charge within 0.5 eV of the lowest in r²SCAN. HSE06's and rev-vdW-DF2's formation energies haven't been checked against measurements. HSE06's value rests on elemental Mo, and a hybrid is poorly suited to a metal with partly filled d bands.", "r²SCAN": {"program": "VASP, shifted towards our DFT code", "charge": 1, "energy_eV": 2.58}, "HSE06": {"program": "our DFT code", "charge": 1, "energy_eV": 2.58, "by_charge_with_fermi_level_at_valence_band_top_eV": {"+3": -2.56, "+2": -1.6, "+1": -0.04, "0": 3.7, "−1": 7.89, "−2": 12.94}}, "rev-vdW-DF2": {"program": "VASP, shifted towards our DFT code", "charge": 1, "energy_eV": 2.88}, "agreement": {"on_the_sign": "they agree", "spread_eV": 0.3, "spread_as_percent_of_the_mean_size": 11}}, "explaining_quantities": {"about": "These are for the first supercell, and the charges that came out stable, except those whose energy is only an estimate. Each functional relaxes from the last one's structure, and stops once it's predicted to gain under 8 meV more (16 in r²SCAN, after its first step), so distances may be a few hundredths of an Å off its own minimum, or still the last one's. One k-point can split bonds that should be equal, by as much as 6% for a soft centre in a narrow gap, and so a splitting of that size doesn't show a real distortion. A guest's move off its site may be false too. Orbitals are Kohn–Sham ones at the supercell's one k-point, which misses the band edges, and count from that functional's own valence-band top with no correction for the cell's charge, so they aren't transition levels. The nearest atoms needn't all be bonded.", "host_band_edges_on_r²SCAN's_structure_with_the_mean_potentials_aligned": {"r²SCAN": {"valence_band_top_eV": 0.0, "conduction_band_bottom_eV": 4.48}, "HSE06": {"valence_band_top_eV": -0.63, "conduction_band_bottom_eV": 4.59}}, "host_static_permittivity_in_r²SCAN_principal_values": [8.0, 8.0, 9.3], "r²SCAN": {"moments_and_shares": "within VASP's atomic spheres", "nearest_atoms_of_the_replaced_atom_Å": {"N": [1.94, 1.94, 1.94, 1.95]}, "by_charge": {"+3": {"nearest_atoms_Å": {"N": [1.88, 1.88, 1.88, 1.88]}, "guest_off_its_site_Å": 0.04, "largest_move_of_a_host_atom_Å": 0.12, "the_cell's_moment_μB": 0, "highest_filled_orbital": {"eV": -0.38, "percent_on_the_guest": 1}, "lowest_empty_orbital": {"eV": 1.72, "percent_on_the_guest": 73}}, "+2": {"nearest_atoms_Å": {"N": [1.91, 1.93, 1.95, 1.97]}, "guest_off_its_site_Å": 0.09, "largest_move_of_a_host_atom_Å": 0.09, "the_cell's_moment_μB": 1, "moment_on_the_guest_μB": 0.8, "highest_filled_orbital": {"eV": 1.36, "percent_on_the_guest": 72}, "lowest_empty_orbital": {"eV": 1.84, "percent_on_the_guest": 73}}, "+1": {"nearest_atoms_Å": {"N": [1.99, 1.99, 1.99, 2.08]}, "guest_off_its_site_Å": 0.15, "largest_move_of_a_host_atom_Å": 0.09, "the_cell's_moment_μB": 2, "moment_on_the_guest_μB": 1.61, "highest_filled_orbital": {"eV": 1.61, "percent_on_the_guest": 74}, "lowest_empty_orbital": {"eV": 3.6, "percent_on_the_guest": 70}}, "0": {"is_settled": false, "nearest_atoms_Å": {"N": [2.05, 2.06, 2.06, 2.11]}, "guest_off_its_site_Å": 0.13, "largest_move_of_a_host_atom_Å": 0.19, "the_cell's_moment_μB": 3, "moment_on_the_guest_μB": 2.21, "highest_filled_orbital": {"eV": 3.18, "percent_on_the_guest": 70}, "lowest_empty_orbital": {"eV": 3.79, "percent_on_the_guest": 70}}, "-1": {"nearest_atoms_Å": {"N": [2.08, 2.12, 2.16, 2.23]}, "guest_off_its_site_Å": 0.17, "largest_move_of_a_host_atom_Å": 0.28, "the_cell's_moment_μB": 4, "moment_on_the_guest_μB": 2.72, "highest_filled_orbital": {"eV": 3.15, "percent_on_the_guest": 69}, "lowest_empty_orbital": {"eV": 4.13, "percent_on_the_guest": 73}}, "-2": {"nearest_atoms_Å": {"N": [2.15, 2.22, 2.22, 2.22]}, "guest_off_its_site_Å": 0.2, "largest_move_of_a_host_atom_Å": 0.4, "the_cell's_moment_μB": 5, "moment_on_the_guest_μB": 3.2, "highest_filled_orbital": {"eV": 3.28, "percent_on_the_guest": 69}, "lowest_empty_orbital": {"eV": 5.06, "percent_on_the_guest": 79}}}}, "HSE06": {"moments_and_shares": "Hirshfeld's and Voronoi's, in our DFT code", "nearest_atoms_of_the_replaced_atom_Å": {"N": [1.93, 1.93, 1.94, 1.95]}, "by_charge": {"+3": {"nearest_atoms_Å": {"N": [1.85, 1.85, 1.85, 1.85]}, "guest_off_its_site_Å": 0.04, "largest_move_of_a_host_atom_Å": 0.13, "the_cell's_moment_μB": 0, "highest_filled_orbital": {"eV": -0.39, "percent_on_the_guest": 0}, "lowest_empty_orbital": {"eV": 2.77, "percent_on_the_guest": 54}}, "+2": {"nearest_atoms_Å": {"N": [1.89, 1.9, 1.92, 1.95]}, "guest_off_its_site_Å": 0.09, "largest_move_of_a_host_atom_Å": 0.09, "the_cell's_moment_μB": 1, "moment_on_the_guest_μB": 0.74, "highest_filled_orbital": {"eV": 1.24, "percent_on_the_guest": 52}, "lowest_empty_orbital": {"eV": 2.99, "percent_on_the_guest": 57}}, "+1": {"nearest_atoms_Å": {"N": [1.96, 1.96, 1.96, 2.05]}, "guest_off_its_site_Å": 0.15, "largest_move_of_a_host_atom_Å": 0.08, "the_cell's_moment_μB": 2, "moment_on_the_guest_μB": 1.5, "highest_filled_orbital": {"eV": 1.54, "percent_on_the_guest": 56}, "lowest_empty_orbital": {"eV": 4.6, "percent_on_the_guest": 43}}, "0": {"nearest_atoms_Å": {"N": [2.04, 2.05, 2.05, 2.09]}, "guest_off_its_site_Å": 0.13, "largest_move_of_a_host_atom_Å": 0.18, "the_cell's_moment_μB": 3, "moment_on_the_guest_μB": 2.15, "highest_filled_orbital": {"eV": 3.25, "percent_on_the_guest": 48}, "lowest_empty_orbital": {"eV": 4.72, "percent_on_the_guest": 45}}, "-1": {"nearest_atoms_Å": {"N": [2.08, 2.1, 2.13, 2.19]}, "guest_off_its_site_Å": 0.12, "largest_move_of_a_host_atom_Å": 0.25, "the_cell's_moment_μB": 4, "moment_on_the_guest_μB": 2.71, "highest_filled_orbital": {"eV": 3.37, "percent_on_the_guest": 47}, "lowest_empty_orbital": {"eV": 5.18, "percent_on_the_guest": 46}}, "-2": {"nearest_atoms_Å": {"N": [2.16, 2.21, 2.21, 2.21]}, "guest_off_its_site_Å": 0.19, "largest_move_of_a_host_atom_Å": 0.4, "the_cell's_moment_μB": 5, "moment_on_the_guest_μB": 3.25, "highest_filled_orbital": {"eV": 3.55, "percent_on_the_guest": 50}, "lowest_empty_orbital": {"eV": 6.12, "percent_on_the_guest": 34}}}}, "DD-RSH-CAM": {"moments_and_shares": "Hirshfeld's and Voronoi's, in our DFT code", "nearest_atoms_of_the_replaced_atom_Å": {"N": [1.93, 1.93, 1.94, 1.95]}, "by_charge": {"+3": {"nearest_atoms_Å": {"N": [1.84, 1.85, 1.85, 1.85]}, "guest_off_its_site_Å": 0.03, "largest_move_of_a_host_atom_Å": 0.14, "the_cell's_moment_μB": 0, "highest_filled_orbital": {"eV": -0.41, "percent_on_the_guest": 0}, "lowest_empty_orbital": {"eV": 3.81, "percent_on_the_guest": 53}}, "+2": {"nearest_atoms_Å": {"N": [1.88, 1.89, 1.92, 1.94]}, "guest_off_its_site_Å": 0.09, "largest_move_of_a_host_atom_Å": 0.09, "the_cell's_moment_μB": 1, "moment_on_the_guest_μB": 0.76, "highest_filled_orbital": {"eV": 1.03, "percent_on_the_guest": 49}, "lowest_empty_orbital": {"eV": 3.99, "percent_on_the_guest": 56}}, "+1": {"nearest_atoms_Å": {"N": [1.96, 1.96, 1.96, 2.05]}, "guest_off_its_site_Å": 0.13, "largest_move_of_a_host_atom_Å": 0.08, "the_cell's_moment_μB": 2, "moment_on_the_guest_μB": 1.55, "highest_filled_orbital": {"eV": 1.28, "percent_on_the_guest": 53}, "lowest_empty_orbital": {"eV": 5.59, "percent_on_the_guest": 42}}, "0": {"nearest_atoms_Å": {"N": [2.05, 2.05, 2.05, 2.09]}, "guest_off_its_site_Å": 0.12, "largest_move_of_a_host_atom_Å": 0.18, "the_cell's_moment_μB": 3, "moment_on_the_guest_μB": 2.22, "highest_filled_orbital": {"eV": 3.25, "percent_on_the_guest": 48}, "lowest_empty_orbital": {"eV": 5.74, "percent_on_the_guest": 44}}, "-1": {"nearest_atoms_Å": {"N": [2.09, 2.11, 2.13, 2.19]}, "guest_off_its_site_Å": 0.11, "largest_move_of_a_host_atom_Å": 0.25, "the_cell's_moment_μB": 4, "moment_on_the_guest_μB": 2.8, "highest_filled_orbital": {"eV": 3.42, "percent_on_the_guest": 48}, "lowest_empty_orbital": {"eV": 6.21, "percent_on_the_guest": 45}}, "-2": {"nearest_atoms_Å": {"N": [2.17, 2.22, 2.22, 2.22]}, "guest_off_its_site_Å": 0.18, "largest_move_of_a_host_atom_Å": 0.39, "the_cell's_moment_μB": 5, "moment_on_the_guest_μB": 3.36, "highest_filled_orbital": {"eV": 3.61, "percent_on_the_guest": 50}, "lowest_empty_orbital": {"eV": 7.07, "percent_on_the_guest": 5}}}}}, "structure": {"host": {"relaxed_in": "r²SCAN", "relaxed_by": "our DFT code", "cell": {"a": 10.019, "b": 6.231, "c": 7.364, "beta": 132.87}, "sites": [["Ga", "2a", 0, 0, 0], ["Al", "2a", 0.0854, 0, 0.6667], ["Al", "2a", 0.5012, 0, 0.0005], ["Al", "2a", 0.5827, 0, 0.666], ["Al", "4b", 0.2511, 0.2502, 0.5008], ["Al", "4b", 0.3348, 0.2494, 0.1681], ["N", "2a", 0.3109, 0, 0.0007], ["N", "2a", 0.3929, 0, 0.6667], ["N", "2a", 0.8052, 0, 1], ["N", "2a", 0.8928, 0, 0.6602], ["N", "4b", 0.0613, 0.2506, 0.5008], ["N", "4b", 0.1471, 0.2548, 0.1709]], "starting_structure": "an ordered model of a disordered alloy, made by putting other elements into a structure from the Materials Project or the Crystallography Open Database and relaxing it with the learned potential PET-OMat"}, "defect_in_r²SCAN": {"supercell_vectors_Å": [[-5.009, -6.231, -5.396], [5.009, -6.231, 5.396], [-5.01, -6.231, 5.398]], "the_16_nearest_atoms_from_the_guest_by_charge_Å": {"+3": [["N", 0.57, 0.0, -1.79], ["N", 0.56, 1.55, 0.9], ["N", 0.56, -1.55, 0.9], ["N", -1.88, 0.0, 0.0], ["N", 3.05, 0.0, 0.01], ["Al", 2.57, 1.57, 0.92], ["Al", 2.57, -1.57, 0.92], ["Al", 2.58, 0.0, -1.81], ["Al", -2.57, -1.64, 0.95], ["Al", -2.57, 1.64, 0.95], ["Al", -0.06, 1.63, -2.74], ["Al", -0.06, -1.63, -2.74], ["Al", -2.58, 0.0, -1.89], ["Al", -0.06, 3.2, -0.03], ["Al", -0.06, -3.2, -0.03], ["Al", -0.06, 1.56, 2.79]], "+2": [["N", 0.51, 1.61, 0.9], ["N", 0.53, -1.63, 0.88], ["N", 0.56, -0.02, -1.87], ["N", -1.97, -0.01, -0.01], ["N", 2.98, -0.01, -0.01], ["Al", 2.49, 1.57, 0.9], ["Al", 2.49, -1.59, 0.9], ["Al", 2.51, -0.01, -1.85], ["Al", -0.09, -1.58, 2.74], ["Al", -0.1, 1.56, 2.75], ["Al", -0.09, 1.59, -2.76], ["Al", -2.6, 1.6, 0.91], ["Al", -0.1, 3.19, -0.05], ["Al", -2.6, -1.61, 0.92], ["Al", -0.1, -1.61, -2.76], ["Al", -0.1, -3.2, -0.05]], "+1": [["N", 0.48, 1.67, 0.97], ["N", 0.48, -1.67, 0.97], ["N", 0.5, 0.0, -1.93], ["N", -2.08, 0.0, 0.0], ["N", 2.88, 0.0, 0.01], ["Al", 2.4, -1.6, 0.93], ["Al", 2.4, 1.6, 0.93], ["Al", 2.42, 0.0, -1.84], ["Al", -0.16, -1.59, -2.74], ["Al", -0.16, 1.59, -2.74], ["Al", -0.16, 3.17, -0.01], ["Al", -0.16, -3.17, -0.01], ["Al", -0.16, 1.58, 2.76], ["Al", -0.16, -1.58, 2.76], ["Al", -2.65, -1.57, 0.92], ["Al", -2.65, 1.57, 0.92]], "0, not settled": [["N", 0.53, 0.0, -1.98], ["N", 0.53, 1.69, 1.06], ["N", 0.53, -1.69, 1.06], ["N", -2.11, 0.0, 0.02], ["N", 2.91, 0.0, 0.04], ["Al", 2.42, 0.0, -1.82], ["Al", 2.4, -1.59, 0.98], ["Al", 2.41, 1.59, 0.98], ["Al", -0.13, -1.58, -2.7], ["Al", -0.13, 1.58, -2.7], ["Al", -0.12, 3.13, 0.05], ["Al", -0.12, -3.13, 0.05], ["Al", -0.13, 1.56, 2.77], ["Al", -0.13, -1.56, 2.77], ["Al", -2.65, 0.0, -1.78], ["Al", -2.62, -1.55, 0.95]], "-1": [["N", 0.74, 0.1, -1.94], ["N", -2.11, 0.07, 0.16], ["N", 0.68, -1.64, 1.22], ["N", 0.68, 1.76, 1.18], ["Al", -0.01, -1.5, -2.52], ["Al", 0.0, -3.0, 0.15], ["Al", -2.53, 0.07, -1.66], ["Al", -0.01, 1.65, -2.55], ["N", 3.07, 0.06, 0.15], ["Al", 2.58, 0.08, -1.7], ["Al", -2.52, -1.5, 1.07], ["Al", 2.53, -1.51, 1.1], ["Al", 0.01, 3.15, 0.16], ["Al", -2.52, 1.63, 1.07], ["Al", 2.52, 1.64, 1.09], ["Al", 0.01, -1.5, 2.91]], "-2": [["N", -2.15, 0.0, 0.01], ["N", 0.98, 0.0, -1.99], ["N", 0.96, -1.72, 1.03], ["N", 0.96, 1.72, 1.03], ["Al", -2.32, -1.58, 0.93], ["Al", -2.32, 1.58, 0.93], ["Al", -2.33, 0.0, -1.82], ["Al", 0.21, -1.53, -2.64], ["Al", 0.21, 1.53, -2.64], ["Al", 0.21, -3.06, 0.02], ["Al", 0.21, 3.06, 0.02], ["Al", 0.22, -1.54, 2.69], ["Al", 0.22, 1.54, 2.69], ["Al", 2.77, 1.55, 0.93], ["Al", 2.77, -1.55, 0.93], ["Al", 2.8, 0.0, -1.79]]}}}, "notes": {"on all the methods": ["Charges from +3 to −3 were calculated, in a supercell of 64 atoms whose images lie 9.6 Å apart. There, at one mean-value k-point, away from Γ, VASP relaxed 68 defect structures with PBEsol, and then, with r²SCAN, the best at each charge that the defect held. A relaxation stops, often at its first step in the second functional, once it is predicted to gain under 4 meV more in the first or 8 meV in the second (16 after its first step), and that gain is counted. One that runs out of steps may have up to 50 meV left. The size correction (after Kumagai and Oba) uses a static permittivity of 8.0 to 9.3 by axis. Of the structures in PBEsol, 24 began from random distortions, at charges of +3, +2, +1, 0, −1 and −2. Where PBEsol left other forms near the best there, the lowest few were relaxed in r²SCAN too. Last, three in PBEsol began from the best structure of a nearby charge. That stage found no clearly lower state that is counted.", "Only the nearest neighbours are listed, so longer bonds may be left out.", "Every value leaves out spin–orbit coupling, which in r²SCAN hardly changes the host's gap.", "The host was relaxed with its symmetry kept. On a coarser k-mesh that both codes took, VASP's gap with the supercell's PAW files differs from our DFT code's in HSE06 by −0.008 eV (−0.2%), and in DD-RSH-CAM by −0.045 eV (−0.7%). The conduction-band bottom is set by our DFT code's gap, so depths below it from VASP's cells would change by as much against VASP's own.", "DD-RSH-CAM's share of exact exchange comes from the electronic permittivity in r²SCAN, and wasn't made self-consistent. Fitted to the screening in the random-phase approximation on r²SCAN's bands, its inverse range is 1.44 Å⁻¹.", "The search can still miss a lower structure. In 91 settled defects of a random sample, twelve further random starting structures at each charge that they held lowered the least energy at some Fermi level by over 0.1 eV in 11, in r²SCAN's first supercell. The median of those falls was 0.4 eV (17% of the gap), and the largest 1.9 eV. Counting unstable charges too, 27 of 424 states fell by over 0.1 eV. This record's values include no such further random structures.", "To scale any error here, 0.1 eV is 1.9% of this crystal's gap in HSE06. The tests and other runs of ours that the methods' notes cite mostly used earlier builds of the programs."], "on r²SCAN": ["Aligned by the mean electrostatic potential, HSE06's valence-band top lies 0.63 eV below r²SCAN's, and its conduction-band bottom 0.11 eV above r²SCAN's, whose gap is 4.48 eV with the supercell's settings. Unless it is said below, a deep level stays put while those edges move, so its depth changes by that edge's shift.", "With r²SCAN, VASP also relaxed the states that are stable or nearly so in a larger supercell, of 128 atoms whose images lie 11.8 Å apart, and corrected them likewise. That changed their energies by −0.05 eV at +3, +0.03 eV at +2, +0.03 eV at +1, +0.09 eV at 0, +0.06 eV at −1 and +0.10 eV at −2. The results include those changes, while the structures and the relaxation that follows a capture are the first cell's. Any other charge takes the change of the nearest one that was repeated. Counting from the valence-band top, the first cell alone gave (+3/+2) at 1.10 eV; (+2/+1) at 1.73 eV; (+1/0) at 3.85 eV; (0/−1) at 4.34 eV; (−1/−2) at 5.06 eV.", "At a charge of +3, it has 4 N at 1.88 Å, where Ga had 4 N at 1.94 Å. At a charge of +2, with one unpaired electron and 89% of the atoms' spin on one Mo, it has 4 N at 1.91 to 1.97 Å, where Ga had 4 N at 1.94 Å. At a charge of +1, with two unpaired electrons and 90% of the atoms' spin on one Mo, it has 4 N at 1.99 to 2.08 Å, where Ga had 4 N at 1.94 Å. At a charge of 0, with three unpaired electrons and 89% of the atoms' spin on one Mo, it has 4 N at 2.05 to 2.11 Å, where Ga had 4 N at 1.94 Å. At a charge of −1, with four unpaired electrons and 87% of the atoms' spin on one Mo, it has 4 N at 2.08 to 2.23 Å, where Ga had 4 N at 1.94 Å.", "These energies put the crystal 2 meV per atom above its competing phases of other formulas, which is within the functional's error, so it is taken as level with them, which narrows the chemical potentials' range or fixes them.", "Of that relaxation, 0.25 eV is the correction for the cell's size, mostly for the ions' polarisation beyond it. The motion and its forces are only those within the cell. By the forces that set off that motion, the phonons' mean energy is 92 meV, and so the Huang–Rhys factor is 6.9. That makes the band 0.57 eV wide at half its height in the cold, and 0.59 eV at 300 K. The two states' parabolas cross 3.2 eV up, which is the classical barrier to capture without light. Any error in HSE06's gap passes into these energies. Stiff modes rule the phonons' mean energy, so the Huang–Rhys factor is a lower bound. This isn't the light of a transition within Mo's own d or f shells, which wasn't calculated. In our tests of an earlier version of this method in GaN, emission peaks were 0.15 to 0.9 eV too low, or 4 to 26% of its gap.", "Where Mo has a partly filled d or f shell, its levels are less sure, since r²SCAN misplaces such a shell. The spin isn't settled, since in the first supercell, with one unpaired electron the charge of 0 lies only about 0.05 eV higher than with three. That near the conduction-band bottom, and at so high a charge, (−1/−2) may not lie in the gap at all, given the error of the correction for the cell's size.", "N₂ is taken as no richer than at 1000 K and 1 bar, and all else is at 0 K. With the Fermi level less than 1.02 eV above the valence-band top its energy is below zero, so it would form until it had pushed the Fermi level back.", "The size correction reaches 2.8 eV in the first supercell, so the energy at a charge of +3 and −3 is less sure. Its structure at a charge of −2 isn't described here, and may differ by bonds that are broken or made. HSE06 often makes so wide a gap too narrow, by a few tenths of an eV or, in the widest, by over 2 eV, so levels may lie further from one edge or both than is given, and one just inside the true gap may be missed. The edges' error also passes into the formation energies of charged states, and of those with a shallow or localised carrier.", "The chemical potentials rest on energies at 0 K in r²SCAN, by our DFT code, of the elements, the host and any competing phases, each relaxed within its symmetry and searched for lower magnetic states in small cells. Those phases were picked from lists of known and predicted crystals by earlier calculations and learned potentials' estimates, so one may have been missed. Unmeasured cells that seem to be only the host with a little of the guest weren't counted."], "on HSE06": ["Our DFT code then relaxed the perfect cell and ten of the defect's structures in HSE06, on the same lattice. The perfect cell's atoms moved by up to 0.01 Å, which gained 0.01 eV, and the defect's structures were given the same moves beforehand. The valence-band top and the gap of 5.23 eV are HSE06's by our DFT code for the crystal's own cell, whose atoms were relaxed likewise, but on a k-mesh and with its symmetry kept. That hardly changed the gap.", "At each structure's end our DFT code searched for a lower electronic state, with the net spin free. The atoms were held in that search, so it can miss a state that is lower only once they have moved. For the states that count it found none more than 0.03 eV lower.", "With r²SCAN, VASP also relaxed the states that are stable or nearly so in a larger supercell, of 128 atoms whose images lie 11.8 Å apart, and corrected them likewise. That changed their energies by −0.05 eV at +3, +0.03 eV at +2, +0.03 eV at +1, +0.09 eV at 0, +0.06 eV at −1 and +0.10 eV at −2. HSE06 wasn't run in that cell, and its energies at those charges are given the same changes. Any other charge takes the change of the nearest one that was repeated.", "As the Fermi level rises through the gap, the defect's charge goes from +3 to +2, then +1, then 0, then −1, then −2. (+3/+2) lies 0.96 eV above the valence-band top and 4.27 eV below the conduction-band bottom. (+2/+1) lies 1.56 eV above the valence-band top and 3.67 eV below the conduction-band bottom. (+1/0) lies 3.74 eV above the valence-band top and 1.49 eV below the conduction-band bottom. (0/−1) lies 4.19 eV above the valence-band top and 1.03 eV below the conduction-band bottom. (−1/−2) lies 5.04 eV above the valence-band top and 0.19 eV below the conduction-band bottom.", "Counting from the valence-band top, the study from r²SCAN's energies, in the same gap, has (+3/+2) at 1.18 eV; (+2/+1) at 1.74 eV; (+1/0) at 3.91 eV; (0/−1) at 4.31 eV; (−1/−2) at 5.10 eV.", "At a charge of +3, it has 4 N at 1.85 Å, where Ga had 4 N at 1.93 Å. At a charge of +2, with one unpaired electron and 73% of the atoms' spin on one Mo, it has 4 N at 1.89 to 1.95 Å, where Ga had 4 N at 1.93 Å. At a charge of +1, with two unpaired electrons and 75% of the atoms' spin on one Mo, it has 4 N at 1.96 to 2.05 Å, where Ga had 4 N at 1.93 Å. At a charge of 0, with three unpaired electrons and 72% of the atoms' spin on one Mo, it has 4 N at 2.04 to 2.09 Å, where Ga had 4 N at 1.93 Å. At a charge of −1, with four unpaired electrons and 68% of the atoms' spin on one Mo, it has 4 N at 2.08 to 2.19 Å, where Ga had 4 N at 1.93 Å.", "The defect's own relaxation in HSE06 gained 0.04 eV at +3, 0.04 eV at +2, 0.03 eV at +1, 0.01 eV at 0, 0.03 eV at −1, 0.01 eV at −2 and 0.01 eV at −3.", "At a charge of +2 the defect can capture an electron from the conduction-band bottom, which frees 3.67 eV. The atoms then move, by 1.1 amu^½ Å in mass-weighted distance, and give 0.76 eV to phonons, so the emission peaks at 2.91 eV. Of that relaxation, 0.26 eV is the correction for the cell's size, mostly for the ions' polarisation beyond it. The motion and its forces are only those within the cell. By the forces that set off that motion, the phonons' mean energy is 96 meV, and so the Huang–Rhys factor is 7.9. That makes the band 0.64 eV wide at half its height in the cold, and 0.65 eV at 300 K. The two states' parabolas cross 2.8 eV up, which is the classical barrier to capture without light. Any error in HSE06's gap passes into these energies. Stiff modes rule the phonons' mean energy, so the Huang–Rhys factor is a lower bound. This isn't the light of a transition within Mo's own d or f shells, which wasn't calculated. This hybrid's light, as it's calculated here, wasn't checked against measurement.", "Where Mo has a partly filled d or f shell, its levels are less sure, since its starting structures and spins come from semilocal functionals, and a hybrid too can misplace such a shell. That near the conduction-band bottom, and at so high a charge, (−1/−2) may not lie in the gap at all, given the error of the correction for the cell's size.", "HSE06 often makes so wide a gap too narrow, by a few tenths of an eV or, in the widest, by over 2 eV, so levels may lie further from one edge or both than is given, and one just inside the true gap may be missed."], "on DD-RSH-CAM": ["Our DFT code then relaxed the perfect cell and twelve of the defect's structures in DD-RSH-CAM, on the same lattice. The perfect cell's atoms moved by up to 0.01 Å, which gained 0.00 eV, and the defect's structures were given the same moves beforehand. The valence-band top and the gap of 5.99 eV are DD-RSH-CAM's by our DFT code for the crystal's own cell, whose atoms were relaxed likewise, but on a k-mesh and with its symmetry kept. That hardly changed the gap. DD-RSH-CAM's share of exact exchange falls from 100% at short range to 23% at long range, which is the inverse of the crystal's electronic permittivity, and is half way between at 0.3 Å.", "At each structure's end our DFT code searched for a lower electronic state, with the net spin free. The atoms were held in that search, so it can miss a state that is lower only once they have moved. For the states that count it found none more than 0.03 eV lower.", "With r²SCAN, VASP also relaxed the states that are stable or nearly so in a larger supercell, of 128 atoms whose images lie 11.8 Å apart, and corrected them likewise. That changed their energies by −0.05 eV at +3, +0.03 eV at +2, +0.03 eV at +1, +0.09 eV at 0, +0.06 eV at −1 and +0.10 eV at −2. DD-RSH-CAM wasn't run in that cell, and its energies at those charges are given the same changes. Any other charge takes the change of the nearest one that was repeated.", "As the Fermi level rises through the gap, the defect's charge goes from +3 to +2, then +1, then 0, then −1, then −2. (+3/+2) lies 1.36 eV above the valence-band top and 4.62 eV below the conduction-band bottom. (+2/+1) lies 1.93 eV above the valence-band top and 4.06 eV below the conduction-band bottom. (+1/0) lies 4.25 eV above the valence-band top and 1.74 eV below the conduction-band bottom. (0/−1) lies 4.74 eV above the valence-band top and 1.24 eV below the conduction-band bottom. (−1/−2) lies 5.61 eV above the valence-band top and 0.37 eV below the conduction-band bottom.", "Counting from the valence-band top, the study from r²SCAN's energies, in HSE06's gap of 5.2 eV, has (+3/+2) at 1.18 eV; (+2/+1) at 1.74 eV; (+1/0) at 3.91 eV; (0/−1) at 4.31 eV; (−1/−2) at 5.10 eV.", "At a charge of +3, it has 4 N at 1.85 Å, where Ga had 4 N at 1.94 Å. At a charge of +2, with one unpaired electron and 76% of the atoms' spin on one Mo, it has 4 N at 1.88 to 1.94 Å, where Ga had 4 N at 1.94 Å. At a charge of +1, with two unpaired electrons and 77% of the atoms' spin on one Mo, it has 4 N at 1.96 to 2.05 Å, where Ga had 4 N at 1.94 Å. At a charge of 0, with three unpaired electrons and 74% of the atoms' spin on one Mo, it has 4 N at 2.05 to 2.09 Å, where Ga had 4 N at 1.94 Å. At a charge of −1, with four unpaired electrons and 70% of the atoms' spin on one Mo, it has 4 N at 2.09 to 2.19 Å, where Ga had 4 N at 1.94 Å.", "The defect's own relaxation in DD-RSH-CAM gained 0.09 eV at +3, 0.06 eV at +2, 0.04 eV at +1, 0.01 eV at 0, 0.04 eV at −1, 0.02 eV at −2 and 0.03 eV at −3.", "At a charge of +2 the defect can capture an electron from the conduction-band bottom, which frees 4.06 eV. The atoms then move, by 1.0 amu^½ Å in mass-weighted distance, and give 0.80 eV to phonons, so the emission peaks at 3.26 eV. Of that relaxation, 0.26 eV is the correction for the cell's size, mostly for the ions' polarisation beyond it. The motion and its forces are only those within the cell. By the forces that set off that motion, the phonons' mean energy is 98 meV, and so the Huang–Rhys factor is 8.2. That makes the band 0.66 eV wide at half its height in the cold, and 0.68 eV at 300 K. The two states' parabolas cross 3.3 eV up, which is the classical barrier to capture without light. Any error in DD-RSH-CAM's gap passes into these energies. Stiff modes rule the phonons' mean energy, so the Huang–Rhys factor is a lower bound. This isn't the light of a transition within Mo's own d or f shells, which wasn't calculated. This hybrid's light, as it's calculated here, wasn't checked against measurement.", "Where Mo has a partly filled d or f shell, its levels are less sure, since its starting structures and spins come from semilocal functionals, and a hybrid too can misplace such a shell."]}, "run_times": ["HSE06 single point, with a search for lower states, in our DFT code, 2 runs (64 atoms): 99 to 121 s each on 8 vCPUs (AMD EPYC).", "HSE06 relaxation, with a search for lower states, in our DFT code, 11 runs (64 atoms): 53 to 1,611 s each on 8 vCPUs (AMD EPYC, Intel Xeon).", "HSE06 band edges of the host in our DFT code (16 atoms): 16 s on 16 vCPUs (AMD EPYC).", "HSE06 relaxation of the host's own cell in our DFT code (16 atoms): 155 s on 8 vCPUs (Intel Xeon).", "HSE06 band edges of the host in our DFT code (16 atoms): 84 s on 8 vCPUs (Intel Xeon).", "DD-RSH-CAM single point, with a search for lower states, in our DFT code, 2 runs (64 atoms): 124 to 223 s each on 8 vCPUs (AMD EPYC).", "DD-RSH-CAM relaxation, with a search for lower states, in our DFT code, 13 runs (64 atoms): 70 to 2,888 s each on 8 vCPUs (AMD EPYC, Intel Xeon).", "DD-RSH-CAM band edges of the host in our DFT code (16 atoms): 28 s on 16 vCPUs (AMD EPYC).", "DD-RSH-CAM relaxation of the host's own cell in our DFT code (16 atoms): 94 s on 8 vCPUs (AMD EPYC).", "DD-RSH-CAM band edges of the host in our DFT code (16 atoms): 79 s on 8 vCPUs (AMD EPYC).", "HSE06 single point of a reference in our DFT code, 2 runs (1 to 4 atoms): 38 to 58 s each on 8 vCPUs (AMD EPYC, Intel Xeon).", "r²SCAN single point, with a search for lower states, in our DFT code, 7 runs (64 atoms): 20 to 145 s each on 8 vCPUs (AMD EPYC, Intel Xeon).", "r²SCAN single point of a reference in our DFT code, 2 runs (1 to 4 atoms): 4 to 13 s each on 8 vCPUs (AMD EPYC, Intel Xeon).", "G₀W₀ of the host in our DFT code (16 atoms): 24 s on 16 vCPUs (AMD EPYC).", "G₀W₀ of a doped supercell in our DFT code (64 atoms): 37 s on 16 vCPUs (Intel Xeon)."]}